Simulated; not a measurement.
{"material": "amorphous Si₇₁Ba₂₉ oxide", "family": "silicate glasses and oxynitrides", "design": {"base": "Si", "second": "Ba", "second_percent": 29, "third": null, "third_percent": 0, "fourth": null, "fourth_percent": 0, "nitrogen": 0}, "nominal_atomic_percent": {"Ba": 10.7, "O": 63.1, "Si": 26.2}, "method": "One cell of this glass, which learned potentials quenched from the melt and DFT then relaxed. One cell's values scatter about the glass's. Springs kept the hot anions from pairing. So fast a quench leaves more disorder than a real glass has, and the composition may really crystallise or unmix. VASP then calculated the cells in r²SCAN+rVV10 at one k-point, without spin. A cell counts as relaxed if no force is over 0.15 eV/Å. A learned potential proposes how the ions follow a strain or a field, and directions in which it slides are pinned. That can leave one cell's modulus a fifth too high. The moduli are Voigt's averages, an upper bound. Neighbours are counted within 1.32 times the cation's usual distance to its three nearest anions, and their means are over the cations. The mean bond length averages each kind of bond's median. The formation energy is from the elements' crystals and molecules, whose runs had their own cutoff and k-meshes, with no correction. The electrons' responses are plain r²SCAN's. The spectrum is of independent electrons on a finer mesh, with the empty bands raised by HSE06's shift. Tauc's line is fitted where α is 30,000 to 200,000 per cm, and no gap is given where it ends well below the cells' lowest transitions. The index is at 633 nm, from ε∞ in a finite field, with that spectrum's dispersion.", "check_against_measurements": {"summary": "Against measurements on dense films and bulk glasses of oxides and oxynitrides, this method's mean error, and its root-mean-square error in a change, were: density 1% low and 5% (45 cases); Young's modulus 18% low and 21% (29 cases); index 1% high and 3% (34 cases); dielectric constant κ 3% low and 37% (76 cases); Tauc gap 13% low and 23% (31 cases, and 1 with no value). Over amorphous materials of all sorts, they were 1% high and 2% for 50 bond lengths, and 1% high and 13% for 53 coordination numbers. No formation energy or thermal conductivity was compared.", "properties": {"density": {"bar": "met", "least_change_taken_as_resolved": "12%"}, "Young's modulus": {"bar": "missed, with an error in a change of 21% (23% among films), against a bar of 11% and 64% for predicting no change", "least_change_taken_as_resolved": "26%"}, "refractive index": {"bar": "missed, with an error in a change of 4.1% among films, against a bar of 3.5% and 19% for predicting no change", "least_change_taken_as_resolved": "7%"}, "dielectric constant κ": {"bar": "missed, with an error in a change of 37% (45% among films), against a bar of 15% and 90% for predicting no change", "least_change_taken_as_resolved": "45%"}, "Tauc gap": {"bar": "missed, with an error in a change of 23%, against a bar of 9% and 39% for predicting no change", "least_change_taken_as_resolved": "26%"}, "mean bond length": {"bar": "missed, with an error in a change of 2.7% among films, against a bar of 2% and 22% for predicting no change", "least_change_taken_as_resolved": "4%"}, "mean coordination number": {"bar": "missed, with an error in a change of 13% (15% among films), against a bar of 10% and 69% for predicting no change", "least_change_taken_as_resolved": "17%"}}}, "atoms_in_the_cell": {"Ba": 10, "O": 62, "Si": 26}, "density_g_per_cm3": 3.381, "youngs_modulus_gpa": 55.99, "mean_coordination": 5.028, "mean_bond_length_angstrom": 2.133, "formation_energy_ev_per_atom": -3.071, "bulk_modulus_gpa": 52.683, "shear_modulus_gpa": 21.162, "failures": [], "structure_from_the_learned_potential": {"cubic_cell_side_angstrom": 11.525, "positions_angstrom": {"Ba": [[9.273, 7.325, 0.578], [2.871, 8.849, 5.29], [1.782, 3.023, 8.143], [5.194, 6.401, 2.666], [5.745, 2.256, 2.629], [4.802, 1.457, 10.487], [10.989, 8.179, 7.912], [10.505, 9.673, 3.898], [1.738, 1.435, 3.324], [9.373, 4.439, 8.825]], "O": [[11.058, 1.676, 9.886], [10.95, 2.728, 7.554], [9.624, 7.177, 4.647], [7.099, 6.574, 5.246], [4.481, 3.175, 6.781], [7.759, 7.108, 2.713], [0.708, 8.0, 2.867], [0.365, 5.786, 1.813], [9.435, 9.613, 9.512], [5.407, 7.364, 10.079], [11.5, 0.114, 7.825], [10.879, 5.125, 11.192], [9.182, 0.523, 11.389], [7.141, 11.303, 9.451], [1.698, 1.092, 5.961], [10.948, 1.352, 3.857], [0.465, 10.081, 5.821], [2.39, 10.522, 7.383], [10.228, 2.952, 0.536], [9.011, 1.204, 8.256], [7.015, 4.43, 2.641], [1.408, 7.072, 6.428], [9.598, 5.955, 6.906], [5.901, 0.239, 0.799], [2.793, 0.519, 9.493], [5.179, 8.636, 4.215], [0.99, 3.446, 1.324], [4.891, 9.376, 0.227], [11.464, 5.219, 5.124], [7.178, 11.349, 6.858], [2.369, 4.549, 6.031], [6.474, 1.939, 5.494], [6.142, 6.572, 7.72], [2.875, 7.733, 2.092], [11.309, 0.513, 0.915], [1.459, 9.585, 9.582], [7.913, 6.436, 9.794], [4.827, 5.474, 5.61], [8.96, 4.646, 4.581], [4.071, 9.687, 9.272], [6.515, 2.015, 8.137], [6.224, 11.159, 4.353], [8.54, 2.517, 3.129], [2.146, 6.167, 4.064], [0.539, 7.31, 10.595], [3.023, 7.817, 10.756], [2.116, 10.283, 3.065], [9.106, 0.075, 2.454], [1.414, 9.384, 0.638], [6.865, 4.271, 6.747], [6.569, 9.655, 2.229], [0.39, 5.357, 8.809], [8.68, 0.588, 4.892], [10.082, 9.593, 1.214], [9.715, 4.729, 2.093], [7.068, 8.798, 8.794], [3.954, 3.358, 4.141], [7.429, 9.626, 11.337], [2.829, 5.333, 1.799], [3.594, 3.043, 0.659], [1.989, 4.834, 10.854], [7.794, 9.042, 4.491]], "Si": [[1.819, 9.01, 2.171], [1.089, 11.319, 6.629], [10.51, 1.534, 11.407], [4.408, 8.572, 10.432], [9.928, 5.686, 5.382], [7.905, 9.825, 9.766], [3.862, 4.123, 5.51], [11.063, 4.356, 1.171], [9.428, 1.239, 3.564], [6.208, 10.202, 0.759], [8.052, 7.422, 4.227], [1.404, 5.814, 5.477], [10.632, 1.383, 8.313], [6.728, 7.238, 9.111], [6.369, 9.587, 3.823], [7.517, 0.669, 8.191], [9.882, 11.136, 1.07], [1.583, 8.539, 10.82], [6.27, 5.772, 6.346], [2.416, 4.127, 0.795], [8.536, 4.172, 3.069], [0.659, 5.652, 10.333], [6.079, 2.854, 6.782], [7.169, 0.447, 5.377], [2.68, 10.547, 8.977], [1.698, 6.483, 2.488]]}}, "structure_relaxed_by_dft": {"cubic_cell_side_angstrom": 11.498, "positions_angstrom": {"Ba": [[9.249, 7.3, 0.574], [2.868, 8.829, 5.276], [1.79, 3.007, 8.137], [5.161, 6.351, 2.699], [5.724, 2.214, 2.62], [4.768, 1.454, 10.444], [10.944, 8.166, 7.866], [10.477, 9.636, 3.891], [1.759, 1.45, 3.318], [9.342, 4.408, 8.81]], "O": [[11.056, 1.699, 9.845], [10.919, 2.732, 7.506], [9.604, 7.145, 4.632], [7.08, 6.549, 5.221], [4.464, 3.158, 6.769], [7.739, 7.099, 2.692], [0.717, 7.992, 2.872], [0.345, 5.789, 1.816], [9.437, 9.6, 9.512], [5.396, 7.364, 10.047], [11.482, 0.116, 7.795], [10.842, 5.121, 11.162], [9.193, 0.517, 11.351], [7.123, 11.275, 9.452], [1.724, 1.108, 5.952], [10.937, 1.363, 3.86], [0.478, 10.069, 5.783], [2.395, 10.491, 7.357], [10.202, 2.946, 0.529], [8.992, 1.198, 8.25], [6.978, 4.407, 2.647], [1.382, 7.065, 6.412], [9.564, 5.942, 6.9], [5.878, 0.243, 0.776], [2.732, 0.556, 9.447], [5.167, 8.593, 4.197], [0.978, 3.445, 1.324], [4.872, 9.333, 0.264], [11.432, 5.189, 5.114], [7.173, 11.306, 6.852], [2.36, 4.541, 6.032], [6.471, 1.933, 5.488], [6.125, 6.579, 7.693], [2.874, 7.719, 2.081], [11.326, 0.514, 0.894], [1.437, 9.58, 9.554], [7.897, 6.417, 9.777], [4.81, 5.457, 5.598], [8.932, 4.611, 4.582], [4.057, 9.714, 9.296], [6.492, 2.001, 8.13], [6.189, 11.124, 4.362], [8.516, 2.493, 3.119], [2.139, 6.148, 4.058], [0.514, 7.303, 10.561], [2.997, 7.797, 10.71], [2.14, 10.276, 3.059], [9.125, 0.063, 2.438], [1.411, 9.372, 0.636], [6.848, 4.262, 6.748], [6.577, 9.662, 2.236], [0.376, 5.351, 8.77], [8.664, 0.555, 4.871], [10.097, 9.556, 1.199], [9.672, 4.712, 2.089], [7.076, 8.787, 8.764], [3.933, 3.344, 4.125], [7.411, 9.587, 11.319], [2.814, 5.322, 1.793], [3.574, 3.027, 0.649], [1.972, 4.832, 10.824], [7.778, 9.018, 4.494]], "Si": [[1.829, 9.003, 2.167], [1.102, 11.301, 6.603], [10.515, 1.536, 11.366], [4.389, 8.559, 10.424], [9.898, 5.657, 5.377], [7.901, 9.805, 9.759], [3.846, 4.106, 5.5], [11.025, 4.352, 1.17], [9.419, 1.226, 3.555], [6.193, 10.176, 0.764], [8.033, 7.4, 4.209], [1.393, 5.795, 5.47], [10.613, 1.387, 8.274], [6.719, 7.231, 9.083], [6.353, 9.558, 3.82], [7.499, 0.66, 8.185], [9.9, 11.102, 1.052], [1.561, 8.53, 10.787], [6.256, 5.758, 6.331], [2.404, 4.119, 0.787], [8.502, 4.145, 3.07], [0.642, 5.648, 10.295], [6.064, 2.843, 6.776], [7.155, 0.436, 5.371], [2.656, 10.543, 8.956], [1.689, 6.477, 2.485]]}}, "run_times": ["melt and quench on the learned potential PET-MAD-S 1.6 (with VASP's single points, to correct its pressure), 6 runs (98 to 100 atoms): 3,159 to 8,072 s each on 4 vCPUs (AMD EPYC, Intel Xeon).", "r²SCAN+rVV10 relaxation in VASP, 6 runs (98 to 100 atoms): 352 to 907 s each on 16 vCPUs (AMD EPYC, Intel Xeon).", "r²SCAN response to a field in VASP, 4 runs (98 to 100 atoms): 1,068 to 2,280 s each on 16 vCPUs (AMD EPYC).", "r²SCAN+rVV10 force constants in VASP, 4 runs (98 to 100 atoms): 402 to 1,012 s each on 16 vCPUs (AMD EPYC, Intel Xeon).", "r²SCAN+rVV10 elastic constants in VASP, 6 runs (98 to 100 atoms): 745 to 1,351 s each on 16 vCPUs (AMD EPYC, Intel Xeon).", "HSE06 levels in VASP, 4 runs (98 to 100 atoms): 224 to 255 s each on 16 vCPUs (AMD EPYC).", "r²SCAN optical spectrum in VASP, 4 runs (98 to 100 atoms): 667 to 1,418 s each on 16 vCPUs (AMD EPYC)."]}